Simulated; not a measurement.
{"material": "amorphous Al₅₆Si₃₀La₁₄ oxide", "nominal_atomic_percent": {"Al": 21.13, "La": 5.28, "O": 62.26, "Si": 11.32}, "how_its_cells_were_made": "The learned potential PET-MAD-S 1.6 cooled 6 melts of about 98 atoms (starting temperature 3600 to 4200 K) at 79 to 92 K/ps, with its pressure corrected to DFT's, to 45% of their starting temperature, and then to 300 K in a few ps. VASP, in r²SCAN+rVV10 without spin, then relaxed each glass's atoms and volume at 0 K. Springs kept the hot anions from pairing. So fast a quench leaves more disorder than a real glass has, and the composition may really crystallise or unmix.", "cell": "Number 4 of 6. One cell's values scatter about the glass's.", "atoms_in_the_cell": {"Al": 20, "La": 6, "O": 61, "Si": 11}, "structure": {"method": "A learned potential's quench, last relaxed in r²SCAN+rVV10 by our DFT code.", "cubic_cell_side_angstrom": 10.586, "positions_angstrom": {"Al": [[1.32, 4.02, 2.31], [7.91, 2.87, 9.7], [2.9, 3.07, 7.29], [8.73, 8.32, 2.54], [1.73, 0.06, 6.52], [3.86, 1.74, 2.24], [7.83, 6.99, 4.87], [4.98, 3.85, 5.57], [6.02, 4.13, 8.27], [4.77, 9.59, 6.01], [2.39, 9.97, 0.99], [8.42, 10.41, 10.52], [2.3, 9.55, 4.03], [10.31, 2.31, 4.56], [10.28, 0.06, 2.32], [7.17, 5.95, 10.51], [8.53, 4.91, 2.76], [9.27, 2.52, 1.55], [3.12, 7.58, 2.37], [5.77, 9.12, 3.19]], "La": [[8.66, 8.0, 7.96], [2.94, 7.61, 8.75], [0.52, 2.1, 9.53], [10.35, 5.92, 0.23], [7.15, 1.25, 6.41], [4.54, 1.01, 9.16]], "O": [[9.79, 5.26, 7.05], [6.93, 7.13, 6.38], [0.77, 9.69, 5.18], [7.86, 3.21, 2.53], [9.62, 1.48, 3.23], [6.53, 2.21, 8.68], [10.55, 1.33, 1.01], [3.34, 3.1, 5.39], [3.11, 9.98, 5.61], [1.52, 10.33, 10.09], [6.12, 2.84, 4.66], [8.03, 1.49, 0.31], [8.95, 10.35, 6.22], [1.12, 1.52, 5.5], [2.05, 5.73, 9.71], [5.92, 9.95, 4.74], [8.49, 6.43, 9.43], [8.14, 5.96, 1.4], [3.94, 8.99, 3.15], [9.4, 9.59, 3.61], [4.52, 7.95, 6.72], [10.09, 4.13, 2.3], [4.6, 9.31, 9.77], [5.94, 7.17, 10.56], [3.29, 3.52, 2.49], [1.49, 4.07, 6.96], [9.28, 7.88, 5.54], [3.01, 1.12, 3.65], [1.11, 9.56, 7.74], [2.92, 3.22, 9.13], [1.9, 7.77, 3.74], [0.17, 8.0, 9.55], [2.52, 1.32, 7.6], [5.58, 1.75, 2.33], [7.23, 7.97, 3.45], [2.64, 8.23, 0.83], [9.08, 2.82, 8.17], [6.11, 9.39, 1.48], [9.38, 3.55, 10.56], [5.26, 5.82, 8.08], [1.53, 5.76, 2.36], [4.72, 3.35, 7.27], [3.4, 0.83, 0.87], [10.02, 7.09, 2.8], [4.98, 5.56, 5.46], [4.13, 4.63, 0.39], [6.8, 4.34, 9.88], [9.65, 10.4, 9.2], [7.23, 9.37, 9.72], [0.65, 5.68, 4.89], [7.27, 4.19, 6.98], [9.18, 3.0, 5.63], [1.53, 3.73, 0.57], [5.39, 0.08, 7.24], [5.75, 4.37, 2.55], [4.14, 6.25, 2.52], [1.38, 10.06, 2.48], [8.16, 5.43, 4.32], [9.17, 9.5, 1.25], [1.17, 3.11, 3.81], [1.49, 6.75, 7.17]], "Si": [[5.91, 8.78, 10.57], [6.35, 2.95, 3.04], [9.75, 9.41, 5.18], [0.8, 5.48, 6.53], [8.86, 3.91, 6.94], [2.72, 4.38, 10.22], [2.3, 2.21, 4.57], [0.79, 6.6, 3.57], [4.3, 4.78, 2.01], [5.4, 6.57, 6.65], [0.45, 9.53, 9.21]]}}, "density": {"method": "The volume that VASP's r²SCAN+rVV10 gave after the learned potential's quench.", "known_error": "It was 4% from the measured density (root mean square) in 45 oxide glasses and dense films.", "g_per_cm3": 3.72}, "thermal_conductivity": {"method": "Calculated by the harmonic theory of Allen and Feldman, in r²SCAN+rVV10 without spin, by our plane-wave PAW DFT code. That relaxed the cell's atoms again at its volume, to 0.003 eV/Å, and found its force constants by perturbation theory, at 500 eV and Γ. They were interpolated to 4×4×4 wavevectors, with the long-ranged forces of the Born charges. A mode's diffusivity sums its couplings to the others by the heat flux, and we gave that sum's delta function a Gaussian's standard deviation of 1.4 meV, which is four spacings of the lower half of the modes. The modes have Bose–Einstein statistics, and the structure is frozen at every temperature. Anharmonicity, the long free paths of sound waves, any electrons' heat and a film's interfaces are left out.", "known_error": "It usually reads low, and it failed its check on films. For about 55 bulk oxide glasses at room temperature, it gave a median 0.8 of the measured value, and 0.65 to 1.1 for eight in ten. About a quarter of those were measured as diffusivities, which we multiplied by our own heat capacities. For 19 oxide and nitride films the median was 0.8 too, but that range was 0.5 to 1.6, and it predicted the changes between one laboratory's films no better than assuming none. In–Zn and In–Ga–Zn oxides read 0.45 to 0.75, and no oxide of Hf or Zr could be checked. Other temperatures are nearly unchecked, and the cold values can be much lower still, as Si₃N₄'s was at 100 K.", "at_300_k_w_per_m_k": 0.999, "along_x_y_and_z_at_300_k_w_per_m_k": [1.03, 0.953, 1.01], "by_temperature_w_per_m_k": {"100 K": 0.429, "150 K": 0.641, "200 K": 0.8, "250 K": 0.915, "300 K": 0.999, "400 K": 1.11, "500 K": 1.17, "600 K": 1.21}}, "dielectric_response": {"method": "Perturbation theory in r²SCAN+rVV10 by our DFT code, on a shifted 2×2×2 mesh, with the ions' part from the harmonic modes at Γ. One soft mode can dominate that part in a cell.", "known_error": "These weren't themselves checked against measurements. In 356 oxide cells both constants were a median 2% above those of a method in VASP, whose static constant erred by about 25% against measured oxides. That one was 1.6 to 1.8 times too high for five of nine films with much La or Zr, and only 0.4 to 0.6 of the four highest measured constants, those of Nb₂O₅, SrTa₂O₆, LaLuO₃ and a bismuth borate.", "electronic_dielectric_constant": 2.96, "static_dielectric_constant": 9.89, "mean_born_charges_e": {"Al": 2.8, "La": 3.96, "O": -1.88, "Si": 3.19}}, "run_times": ["r²SCAN+rVV10 relaxation, perturbation theory with a field and Allen–Feldman sums in our DFT code (98 atoms): 324 s on 16 vCPUs (AMD EPYC)."]}